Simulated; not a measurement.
{"formula": "Tl2TcOF5", "space_group": "Fmm2", "property": "relaxed structure and formation energy", "method": {"name": "r²SCAN+rVV10", "program": "our DFT code", "known_error": "On layered crystals in our tests, it missed measured formation enthalpies by 0.08 eV per atom and volumes by 1.9% on average; but in 131 F-rich crystals, r²SCAN+rVV10, mostly without a U, made every volume smaller than the measured one, by 6% on average. Its competing phases and elements may have used any of our builds. Put on one zero, their energies agreed within 0.13 meV per atom in nine of ten, but about one magnetic run in fifty ended in another state."}, "notes": ["A learned potential took the relaxation's first steps, and DFT finished it. No distortion of lower symmetry was looked for, except any that an order of spins or orbitals brings, so the crystal may be unstable against one.", "The values with spin–orbit coupling rest on a further run, with no atom moved and the spins started along c. All the others leave it out. In our tests on six compounds, our DFT code and VASP differed by 0.01 eV per atom on average in the coupling's effect on the formation energy.", "The hull is built from a list of measured and predicted phases of these elements, in the same method. Most of those were relaxed by a learned potential and then loosely by DFT, which in a few left the potential's cell as it was.", "In our tests the cohesive energies of 22 transition metals missed by 0.4 eV per atom on average, and a compound carries its elements' errors in proportion.", "Without spin–orbit coupling, which lowers free atoms of Tl, Pb, Bi and Po, the cohesive energy is too high.", "The density takes Tc's mass number as 98.", "A label such as F1 counts that element's sites, in the structure's order.", "The formation energy is relative to hcp Tl, hcp Tc, O₂ molecules and F₂ molecules.", "Our list of phases has no other structure of this formula, so none was compared.", "Technetium has no stable isotope, so this crystal is radioactive.", "Without a U, r²SCAN+rVV10 can turn an insulating oxide or halide with moments into a metal.", "r²SCAN+rVV10 can give a metal moments that are too large, or that the real one lacks, and can choose the wrong order."], "caution": "Some of these results are doubtful; see the notes after them.", "values": {"formation_energy_eV_per_atom": -2.093, "energy_above_hull_meV_per_atom": 83, "cohesive_energy_eV_per_atom": 4.16, "band_gap_eV": 0.0, "states_at_fermi_level_per_eV_per_atom": 0.04, "unenhanced_sommerfeld_coefficient_mJ_per_K2_per_mol_of_atoms": 0.09, "density_g_per_cm3": 6.75, "volume_Å3_per_atom": 16.89, "magnetic_order": "ferromagnetic", "kind_of_order_is_decided_in_this_method": false, "net_moment_μB_per_formula_unit": 2.0, "formation_energy_with_spin_orbit_eV_per_atom": -2.047, "band_gap_with_spin_orbit_eV": 0.0, "states_at_fermi_level_with_spin_orbit_per_eV_per_atom": 0.04, "dimensions_of_bonding": 3, "is_polar": true, "nearest_neighbours_Å": {"Tc–O": 1.74, "Tc–F": 1.9, "Tl–F": 2.94}, "neighbours": {"Tl": "10 F at 2.94 to 3.25 Å and 2 O at 2.97 Å [TlF₁₀O₂ cuboctahedron]", "Tc": "1 O at 1.74 Å and 5 F (2 at 1.90, 2 at 1.96 and 1 at 2.02 Å) [TcOF₅ octahedron, uneven bonds, angles 83 to 97°]", "O": "1 Tc at 1.74 Å and 4 Tl at 2.97 Å", "F1": "1 Tc at 2.02 Å and 4 Tl at 2.94 Å", "F2": "1 Tc at 1.96 Å and 4 Tl (2 at 2.94 and 2 at 3.02 Å)", "F3": "1 Tc at 1.90 Å and 4 Tl (2 at 2.97 and 2 at 3.25 Å)"}, "shortest_distances_of_other_pairs_Å": {"Tl–Tc": 3.66, "Tl–Tl": 3.94}, "lowest_mixture_of_other_formulas": [{"formula": "Tl2TcF6", "space_group": "P-3m1", "share_of_atoms": 0.75, "formation_energy_eV_per_atom": -2.346, "structure_is_from": "OQMD"}, {"formula": "TlTcO4", "space_group": "P2_1/c", "share_of_atoms": 0.167, "formation_energy_eV_per_atom": -1.47, "structure_is_by_analogy": true}, {"formula": "TlF2", "space_group": "P2_1/c", "share_of_atoms": 0.083, "formation_energy_eV_per_atom": -2.054, "structure_is_by_analogy": true}], "energy_above_that_mixture_meV_per_atom": 83}, "structure": {"cell": {"a": 7.889, "b": 8.674, "c": 8.886}, "sites": [["Tl", "8b", 0.25, 0.25, 0], ["Tc", "4a", 0, 0, 0.2463], ["O", "4a", 0, 0, 0.0506], ["F", "4a", 0, 0, 0.4739], ["F", "8c", 0, 0.2253, 0.2559], ["F", "8d", 0.2395, 0, 0.272]], "relaxed_in": "r²SCAN+rVV10", "before_relaxation": {"source": "a calculated one from the Alexandria database", "space_group": "I4mm", "cell": {"a": 6.474, "c": 8.299}, "sites": [["Tl", "4b", 0, 0.5, 0], ["Tc", "2a", 0, 0, 0.2344], ["O", "2a", 0, 0, 0.4377], ["F", "2a", 0, 0, 0.9974], ["F", "8c", 0.2179, 0.2179, 0.2061]]}}, "notes_on_the_results": {"notes": ["The states at the Fermi level are averaged over about 0.1 eV. Its bands overlap so little that this average may be what gives it most of them, so they and the Sommerfeld coefficient are only rough.", "Another state ties with parallel spins, which are shown by convention.", "The crystal's relaxation began in space group I4mm with 9 atoms in the primitive cell, and didn't keep that symmetry.", "Through its 2 O and 10 F, Tl shares faces with 6 Tl and 4 Tc, and corners with 12 Tl. Through its 1 O and 5 F, Tc shares faces with 8 Tl.", "The crystal's strongest bonds, judged by their lengths, formed layers before its relaxation, and now form a three-dimensional network. A bond that joins them, Tl–O, has shortened from 3.28 to 2.97 Å.", "The magnetic order is undecided, since the lowest states are too close to rank with confidence.", "The starting structure's symmetry leaves electrons in a partly filled degenerate level, so strains that split it were tried too, and led to this state.", "Any gap is under 0.05 eV, as the valence and conduction bands touch or nearly do.", "With spin–orbit coupling any gap is at most 0.04 eV."]}, "run_times": {"relaxation_and_ground_state": ["The learned potential PET-MAD, first guess at the structure, which DFT may not use (9 atoms): 14 s on 4 vCPUs (AMD EPYC).", "Our DFT code, r²SCAN+rVV10 single point, 12 runs (9 atoms): from 12 s (5×5×5 k-mesh, spin-polarised, light settings) to 23 s (192 k-points, spin-polarised, light settings) on 4 vCPUs (Intel Xeon), summing to 3.4 min.", "Our DFT code, r²SCAN+rVV10 single point, 11 runs (spin-polarised): from 9 s (18 atoms, 108 k-points, light settings) to 38 s (36 atoms, 64 k-points, light settings) on 16 vCPUs (Intel Xeon), summing to 3.1 min.", "Our DFT code, r²SCAN+rVV10 relaxation, 11 runs: from 6 s (9 atoms, 7×7×7 k-mesh, 2 steps) to 43 s (9 atoms, 7×7×7 k-mesh, spin-polarised, 9 steps) on 16 vCPUs, summing to 4.1 min.", "Our DFT code, r²SCAN+rVV10 relaxation (9 atoms, 5×5×5 k-mesh, 2 steps): 10 s on 4 vCPUs (Intel Xeon).", "Our DFT code, r²SCAN+rVV10 single point with band energies, 4 runs (9 atoms, 588 k-points, spin-polarised): from 24 s (bands at 8 k-points) to 51 s (bands at 866 k-points) on 16 vCPUs (Intel Xeon), summing to 2.6 min.", "Our DFT code, r²SCAN+rVV10 single point with density of states (9 atoms, 5×5×5 k-mesh, 10×10×10 k-mesh for the density of states, spin-polarised): 40 s on 16 vCPUs (Intel Xeon).", "Our DFT code, r²SCAN+rVV10+SOC single point with density of states (9 atoms, 5×5×5 k-mesh, 10×10×10 k-mesh for the density of states): 2.5 min on 16 vCPUs (Intel Xeon).", "Our DFT code, r²SCAN+rVV10+SOC single point with band energies (9 atoms, 5×5×5 k-mesh, bands at 13 k-points): 31 s on 16 vCPUs (Intel Xeon).", "Together these used 3.8 vCPU-hours."]}}